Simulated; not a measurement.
{"material": "amorphous SiO₂/largely crystalline HfO₂ with an oxide layer of 75% In and 25% Sr", "family": "dipole layers between amorphous silica and largely crystalline hafnia", "design": {"dopant": "In", "codopant": "Sr", "share": 25}, "added_cations_1e14_per_cm2": {"In": 5.44, "Sr": 1.81}, "method": "Learned potentials made this structure. NEP89 quenched the two films, and PET-MAD relaxed them, and then, with every mass set to 25 u, melted the middle of the stack at 5000 K, held it at 3200 K for 4.5 ps, cooled it to 1400 K in 9 ps and then to 100 K, and relaxed it. r²SCAN at 500 eV (PAW, Γ point, dipole correction) then relaxed it for up to 12 steps, towards 0.12 eV/Å. Atoms tagged 0 stayed where the potentials put them, and those tagged 2 moved as one body. The undoped stacks' and crystalline oxides' values were calculated beforehand in the DFT code, with the same PAW files. A threshold shift is the vacuum step of a blank, which is the same stack with a layer of HfO₂, less this stack's.", "check_against_measurements": "This method missed its check: for six elements, differences between mean shifts were 0.32 V off, where 0.25 was allowed and predicting no change gives 0.44. That supports a large change's direction, and not its size. The other quantities are unchecked. No measured shift was compared for In. Measured with Sr alone, in other stacks: the most negative of five caps of unknown dose (Kirsch et al., Applied Physics Letters, 2008), whose shifts were 0.25 to 0.6 V in size (Sivasubramani et al., VLSI Symposium 2007).", "limits": "There is no silicon channel, gate metal or fixed charge, and the layer was put at the interface by hand. The potentials have no explicit long-range electrostatics. PET-MAD's energies favour large dipoles more than r²SCAN's do, so it probably exaggerates differences between layers. The slab's free faces can set its gap. The melt's height is fixed by an assumed volume for each oxide, which the added thickness mostly repeats.", "note": "This is one small glass. Its step scatters from glass to glass by 0.6 to 1.2 V, depending on the layer, so only the mean of many is a prediction. A state's shares are as the DFT code divides it among the atoms, and another division would give other shares.", "zero_of_the_shifts": "The blank only adds HfO₂ to HfO₂, which should shift nothing, yet its vacuum step lies 0.26 ± 0.05 V from that of the stack with no layer, for an unknown cause. So the zero of these shifts is unsure by about that much, and those from the blank were mostly more negative than the measured ones.", "threshold_shift_of_all_cells_V": {"mean": -0.549, "standard_error": 0.076, "cells": 127, "mean_from_the_stack_with_no_layer": -0.278}, "r2SCAN": {"vacuum_step_hafnia_less_silica_eV": -1.363, "slab_gap_eV": 3.6, "highest_filled_state_shares": {"Si": 0.0, "O": 0.96, "Hf": 0.03, "Sr": 0.0, "In": 0.01}, "lowest_empty_state_shares": {"Si": 0.04, "O": 0.56, "Hf": 0.05, "Sr": 0.01, "In": 0.33}, "threshold_shift_V": 0.097, "largest_force_left_eV_per_angstrom": 1.009, "dopants": {"In": {"effective_coordination_number": 4.3, "oxygen_bond_angstrom": 2.089, "share_of_its_oxygens_on_Si": 0.55, "share_of_its_oxygens_on_Hf": 0.45}, "Sr": {"effective_coordination_number": 6.18, "oxygen_bond_angstrom": 2.577, "share_of_its_oxygens_on_Si": 0.58, "share_of_its_oxygens_on_Hf": 0.58}}, "Si_O_Si_bridges": 41, "oxygens_on_one_Si": 14, "O_O_bonds": 0}, "structure_from_the_learned_potentials": {"cell_angstrom": [10.5, 10.5, 29.0], "elements": "Si O Si O O O O O O Si O O Si O O O Si O O O Si O O O Si O O O O O Si O Si Si Si Si Si Si O O O O O Si Si O O O Si O O Si O Si Si O O Si O Si O O O O Si O O O O O Si O O O O Hf O O O O Hf O O Hf O Hf Hf O O O O O Hf O Hf O Hf O Hf Hf Hf O Hf O Hf O Hf O Hf O O Hf O O Hf O Hf O O O O O O Hf Hf Hf Hf O O O O Hf O O O O O O O O O Hf O O O O O Sr O In O In In O In O O Sr In In O O O", "tags": "1101011001111011100000001111101011110001110010010010100110011011100100011222211212221212111121121112121222112221121122111211122112222222111122121111111111111111111", "positions_angstrom": [[5.967, 8.956, 15.704], [6.626, 2.071, 13.216], [9.562, 9.841, 6.593], [1.544, 9.267, 9.952], [8.583, 8.67, 5.985], [9.13, 5.602, 13.205], [10.124, 3.27, 11.978], [3.155, 3.699, 8.148], [9.185, 4.072, 5.889], [2.522, 5.902, 11.522], [1.9, 1.942, 12.062], [0.37, 9.107, 12.116], [8.026, 8.2, 9.714], [2.905, 9.26, 7.881], [3.209, 0.678, 9.999], [5.644, 3.779, 9.834], [3.031, 9.63, 9.435], [1.441, 1.63, 7.584], [7.373, 2.01, 6.068], [2.531, 6.176, 7.598], [7.741, 3.559, 6.52], [5.068, 5.57, 7.878], [2.299, 7.861, 5.658], [6.284, 1.317, 8.34], [10.432, 4.71, 12.737], [1.188, 2.978, 9.848], [9.46, 8.997, 9.763], [3.367, 4.984, 12.569], [5.545, 10.336, 11.969], [8.574, 0.166, 7.61], [3.15, 1.021, 11.591], [7.752, 3.458, 8.175], [0.656, 8.496, 15.377], [6.675, 2.66, 9.242], [1.898, 8.794, 12.603], [6.069, 1.357, 11.916], [7.122, 0.737, 7.083], [2.515, 6.272, 5.981], [0.587, 4.054, 7.604], [1.47, 9.028, 16.711], [4.28, 5.94, 16.343], [3.244, 5.609, 10.042], [2.121, 0.061, 5.68], [1.067, 1.28, 6.015], [5.583, 8.939, 11.112], [4.037, 5.784, 5.504], [10.129, 0.573, 5.681], [10.407, 0.82, 10.73], [3.575, 5.255, 8.433], [0.416, 9.106, 7.105], [9.939, 9.479, 15.018], [7.108, 8.424, 6.684], [5.657, 7.614, 11.991], [5.492, 5.781, 6.318], [1.964, 9.177, 6.555], [6.976, 9.235, 10.362], [4.304, 8.863, 10.074], [1.657, 3.068, 8.32], [7.347, 8.009, 8.244], [0.574, 2.248, 11.147], [8.168, 6.84, 10.546], [6.373, 9.893, 6.525], [2.559, 7.488, 11.913], [0.956, 5.477, 11.709], [0.124, 9.697, 10.604], [0.985, 2.749, 5.306], [1.237, 5.369, 5.433], [7.001, 1.855, 10.672], [6.233, 7.219, 6.052], [6.572, 4.59, 5.992], [0.334, 4.105, 6.003], [9.5, 9.348, 18.014], [0.711, 6.631, 20.02], [2.5, 8.02, 21.874], [0.737, 3.086, 23.689], [4.249, 6.906, 22.16], [5.995, 5.5, 21.674], [0.745, 1.333, 19.914], [5.95, 1.396, 17.966], [7.753, 0.279, 23.625], [5.99, 0.188, 19.525], [4.245, 3.09, 23.687], [0.744, 0.277, 23.631], [4.243, 1.655, 22.162], [7.974, 1.901, 15.975], [0.749, 6.903, 22.167], [9.575, 5.264, 19.556], [7.741, 3.089, 23.684], [0.779, 1.702, 16.29], [0.738, 4.078, 19.698], [1.106, 9.268, 19.546], [4.329, 2.502, 15.954], [9.492, 4.239, 23.262], [1.811, 8.558, 14.21], [6.032, 5.273, 19.527], [2.488, 0.243, 21.677], [9.366, 0.218, 19.588], [4.308, 1.393, 20.046], [7.873, 3.224, 17.563], [2.491, 4.238, 23.262], [2.648, 0.01, 19.608], [5.993, 2.771, 21.867], [0.633, 7.877, 18.234], [4.242, 5.53, 23.628], [0.739, 1.653, 22.16], [4.255, 8.338, 23.688], [7.824, 7.992, 18.377], [4.239, 4.09, 19.688], [5.994, 4.24, 23.256], [7.749, 8.339, 23.686], [6.0, 8.023, 21.865], [4.218, 7.411, 17.831], [9.342, 1.65, 18.16], [9.492, 5.499, 21.681], [2.48, 5.204, 19.531], [7.727, 4.749, 16.063], [9.502, 9.491, 23.258], [9.503, 8.021, 21.873], [6.209, 5.059, 13.299], [2.688, 1.256, 18.05], [7.596, 9.384, 19.746], [0.754, 8.336, 23.694], [2.884, 10.127, 12.451], [4.334, 2.694, 18.147], [0.853, 2.556, 18.122], [7.744, 1.655, 22.156], [6.002, 9.488, 23.257], [7.742, 6.633, 20.065], [2.336, 6.683, 18.069], [5.996, 0.246, 21.674], [7.74, 5.531, 23.634], [7.749, 6.906, 22.161], [4.246, 0.279, 23.63], [2.49, 2.767, 21.877], [9.498, 0.246, 21.67], [2.485, 5.495, 21.678], [2.482, 3.849, 17.807], [6.95, 9.198, 16.995], [4.255, 6.589, 19.894], [6.154, 6.776, 18.077], [0.743, 5.528, 23.639], [2.5, 9.488, 23.262], [7.707, 1.336, 20.097], [9.491, 2.773, 21.868], [6.58, 7.68, 14.876], [4.465, 8.696, 16.347], [5.644, 10.285, 14.86], [3.001, 0.224, 15.741], [7.886, 4.145, 19.45], [9.538, 0.537, 16.243], [4.464, 2.012, 11.873], [5.09, 4.212, 11.764], [7.399, 6.569, 12.417], [0.249, 6.999, 15.854], [6.038, 5.736, 15.338], [5.96, 3.987, 17.855], [0.573, 4.431, 14.23], [2.76, 4.39, 15.291], [6.101, 1.729, 15.169], [9.649, 5.266, 15.548], [9.834, 4.111, 17.491], [4.287, 9.374, 19.081], [9.414, 6.721, 18.115]]}, "structure_after_r2SCAN": {"cell_angstrom": [10.5, 10.5, 29.0], "elements": "Si O Si O O O O O O Si O O Si O O O Si O O O Si O O O Si O O O O O Si O Si Si Si Si Si Si O O O O O Si Si O O O Si O O Si O Si Si O O Si O Si O O O O Si O O O O O Si O O O O Hf O O O O Hf O O Hf O Hf Hf O O O O O Hf O Hf O Hf O Hf Hf Hf O Hf O Hf O Hf O Hf O O Hf O O Hf O Hf O O O O O O Hf Hf Hf Hf O O O O Hf O O O O O O O O O Hf O O O O O Sr O In O In In O In O O Sr In In O O O", "tags": "1101011001111011100000001111101011110001110010010010100110011011100100011222211212221212111121121112121222112221121122111211122112222222111122121111111111111111111", "positions_angstrom": [[6.376, 8.218, 15.418], [6.712, 1.883, 13.184], [9.562, 9.841, 6.593], [1.624, 9.239, 9.979], [8.583, 8.67, 5.985], [9.228, 5.43, 13.21], [10.116, 3.136, 11.876], [3.155, 3.699, 8.148], [9.185, 4.072, 5.889], [2.505, 5.815, 11.476], [1.934, 1.828, 12.011], [0.416, 9.088, 12.082], [8.048, 8.148, 9.72], [2.905, 9.26, 7.881], [3.298, 0.64, 9.96], [5.537, 3.731, 9.653], [3.107, 9.59, 9.423], [1.441, 1.63, 7.584], [7.373, 2.01, 6.068], [2.531, 6.176, 7.598], [7.741, 3.559, 6.52], [5.068, 5.57, 7.878], [2.299, 7.861, 5.658], [6.284, 1.317, 8.34], [10.477, 4.548, 12.652], [1.242, 2.945, 9.848], [9.519, 8.888, 9.715], [3.366, 4.908, 12.508], [5.466, 10.382, 11.816], [8.574, 0.166, 7.61], [3.245, 0.97, 11.553], [7.752, 3.458, 8.175], [0.945, 8.055, 15.182], [6.66, 2.673, 9.19], [1.972, 8.714, 12.424], [6.093, 1.376, 11.852], [7.122, 0.737, 7.083], [2.515, 6.272, 5.981], [0.587, 4.054, 7.604], [1.821, 8.526, 16.491], [4.585, 5.101, 15.912], [3.305, 5.539, 10.034], [2.121, 0.061, 5.68], [1.067, 1.28, 6.015], [5.638, 8.916, 11.09], [4.037, 5.784, 5.504], [10.129, 0.573, 5.681], [10.433, 0.744, 10.627], [3.575, 5.255, 8.433], [0.416, 9.106, 7.105], [10.127, 8.898, 14.838], [7.108, 8.424, 6.684], [5.723, 7.64, 12.04], [5.492, 5.781, 6.318], [1.964, 9.177, 6.555], [7.058, 9.235, 10.392], [4.383, 8.795, 10.015], [1.657, 3.068, 8.32], [7.347, 8.009, 8.244], [0.612, 2.146, 11.09], [8.135, 6.81, 10.593], [6.373, 9.893, 6.525], [2.568, 7.416, 11.687], [0.952, 5.375, 11.619], [0.159, 9.63, 10.549], [0.985, 2.749, 5.306], [1.237, 5.369, 5.433], [7.016, 1.955, 10.646], [6.233, 7.219, 6.052], [6.572, 4.59, 5.992], [0.334, 4.105, 6.003], [9.828, 8.281, 17.657], [1.069, 5.752, 19.488], [2.915, 7.127, 21.333], [1.152, 2.194, 23.148], [4.664, 6.013, 21.619], [6.409, 4.607, 21.134], [1.143, 0.498, 19.433], [6.406, 0.614, 17.364], [8.168, -0.613, 23.085], [6.444, -0.736, 18.879], [4.66, 2.198, 23.146], [1.158, -0.615, 23.09], [4.657, 0.762, 21.621], [8.416, 1.326, 15.444], [1.164, 6.01, 21.626], [9.971, 4.333, 19.058], [8.155, 2.196, 23.144], [1.395, 1.306, 15.635], [1.179, 3.202, 19.255], [1.383, 8.455, 19.156], [4.61, 1.69, 15.588], [9.906, 3.346, 22.721], [2.038, 8.309, 13.994], [6.394, 4.403, 19.027], [2.902, -0.65, 21.136], [9.835, -0.727, 19.038], [4.755, 0.484, 19.465], [8.218, 2.299, 17.235], [2.906, 3.345, 22.721], [2.99, -0.864, 19.078], [6.407, 1.878, 21.326], [0.991, 7.03, 17.796], [4.656, 4.637, 23.087], [1.154, 0.76, 21.619], [4.67, 7.446, 23.148], [8.19, 7.09, 17.98], [4.626, 3.238, 19.258], [6.409, 3.347, 22.715], [8.163, 7.446, 23.146], [6.414, 7.13, 21.324], [4.581, 6.619, 17.336], [9.909, 0.636, 17.521], [9.907, 4.606, 21.14], [2.895, 4.384, 19.023], [8.084, 3.984, 15.845], [9.917, 8.598, 22.717], [9.917, 7.128, 21.332], [6.349, 4.839, 12.979], [3.016, 0.46, 17.581], [7.988, 8.476, 19.357], [1.168, 7.443, 23.153], [2.961, 10.056, 12.403], [4.675, 1.856, 17.718], [1.262, 1.758, 17.706], [8.159, 0.762, 21.615], [6.416, 8.595, 22.716], [8.16, 5.749, 19.54], [2.726, 5.91, 17.595], [6.411, -0.647, 21.134], [8.155, 4.639, 23.093], [8.163, 6.013, 21.62], [4.66, -0.613, 23.089], [2.905, 1.874, 21.336], [9.912, -0.647, 21.129], [2.9, 4.602, 21.138], [2.894, 3.062, 17.379], [7.03, 8.472, 16.932], [4.649, 5.736, 19.375], [6.509, 5.9, 17.574], [1.158, 4.635, 23.098], [2.915, 8.596, 22.721], [8.139, 0.465, 19.45], [9.906, 1.88, 21.328], [7.16, 6.937, 14.725], [4.815, 7.887, 15.784], [6.323, 9.507, 14.494], [3.431, -0.499, 15.273], [8.234, 3.278, 19.062], [10.141, 0.313, 15.367], [4.489, 2.051, 11.859], [5.057, 4.303, 11.52], [7.493, 6.572, 12.552], [0.656, 6.528, 15.606], [6.42, 4.909, 15.109], [6.316, 3.122, 17.407], [0.731, 4.112, 14.038], [2.97, 3.516, 14.852], [6.457, 0.952, 14.996], [9.898, 4.831, 15.474], [10.172, 3.187, 17.182], [4.591, 8.506, 18.522], [9.779, 5.74, 17.554]]}, "run_times": ["melt and quench of 2 cells with the learned potential PET-MAD, 64 runs (163 atoms): 2,027 to 4,912 s each on 4 vCPUs (AMD EPYC, Intel Xeon).", "r²SCAN relaxation, 127 runs (163 atoms): 136 to 1,043 s each on 16 vCPUs (AMD EPYC, Intel Xeon).", "HSE06 single point, 4 runs (163 atoms): 420 to 833 s each on 16 vCPUs (AMD EPYC, Intel Xeon)."]}